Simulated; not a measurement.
{"formula": "SrCrF6", "space_group": "C2/m", "property": "dielectric response", "method": {"name": "r²SCAN+U (U = 1 eV on Cr) finite displacements for the vibrations and the Born charges, by forces and Berry phases, and HSE06 perturbation theory for the electronic permittivity, at 0 K, in its magnetic order", "program": "dft", "known_error": "In our tests of this method on magnetic insulators in which HSE06 gave a value, most of them with a U, the electronic permittivity was typically 5% from the measured one (12 crystals, whose mean errors reached 10%), and the static one typically 7% (15, many measured at room temperature, whose mean errors reached 21%)."}, "notes": ["Perturbation theory here doesn't take r²SCAN with spin, so the electronic permittivity is HSE06's, on the same structure.", "The indices and the reflectance, at normal incidence, hold well below the gap and above the vibrations, and the polarisability is by Clausius and Mossotti's relation. A single permittivity is a mean over directions, and the single index and the reflectance follow from the mean electronic permittivity. The principal indices are listed lowest first, and the birefringence is their spread.", "Tensors have x along a and y in the plane of a and b, and a Born tensor is that of the atom at its site's listed position, with a row for each direction of the field. An element's sites are numbered in the structure's order.", "The listed frequencies are harmonic, at Γ and transverse, with each degenerate set given once, and a negative one is imaginary. Stability away from Γ wasn't calculated.", "The remaining notes are on the crystal's structure and ground state.", "In our tests on five chlorides and bromides, the gap in r²SCAN with a U was up to 1.5 eV too narrow. We have tested no fluoride, whose gap may be several eV too narrow.", "r²SCAN+U can choose the wrong magnetic order, or give one to a crystal that really has none.", "With a U, an order of the d orbitals can distort a crystal far more than it really does."], "caution": "Some of these results are doubtful; see the notes after them.", "values": {"static_permittivity": null, "electronic_permittivity": 2.54, "ionic_permittivity": null, "refractive_index": 1.6, "principal_refractive_indices": [1.567, 1.59, 1.629], "birefringence": 0.062, "reflectance_below_the_gap": 0.053, "electronic_polarisability_Å3_per_formula_unit": 8.12, "static_permittivity_tensor": null, "electronic_permittivity_tensor": [[2.52, 0, 0.09], [0, 2.53, 0], [0.09, 0, 2.58]], "born_charges_e": [{"site": "Sr", "mean": 2.74, "tensor": [[2.73, 0, 0.04], [0, 2.68, 0], [0.07, 0, 2.79]]}, {"site": "Cr", "mean": 4.03, "tensor": [[3.83, 0, 0.35], [0, 3.99, 0], [0.36, 0, 4.26]]}, {"site": "F1", "mean": -1.14, "tensor": [[-1.92, 0, 0.25], [0, -0.62, 0], [0.23, 0, -0.87]]}, {"site": "F2", "mean": -1.12, "tensor": [[-0.68, 0.11, -0.23], [0.13, -1.36, 0.66], [-0.22, 0.65, -1.33]]}], "infrared_active_frequencies_cm-1": [99, 108, 124, 217, 243, 254, 287, 297, 350, 563, 601, 605], "permittivity_that_each_adds": null, "other_optical_frequencies_cm-1": [-39, 130, 145, 295, 301, 326, 475, 498, 633], "highest_polar_longitudinal_frequency_cm-1": 723}, "structure": {"cell": {"a": 6.209, "b": 7.19, "c": 4.6, "beta": 103.1}, "sites": [["Sr", "2a", 0, 0, 0], ["Cr", "2d", 0, 0.5, 0.5], ["F", "4i", 0.219, 0, 0.5764], ["F", "8j", 0.1013, 0.3251, 0.7798]], "relaxed_in": "r²SCAN+U (U = 1 eV on Cr)", "starting_structure": "a measured one from the Crystallography Open Database"}, "ground_state": {"method": "r²SCAN+U", "program": "dft", "energy_above_hull_meV_per_atom": 0, "magnetic_order": "ferromagnetic", "kind_of_order_is_decided_in_this_method": false}, "notes_on_the_results": {"notes": ["The static permittivity is too unsure to count as a result. A vibration at Γ is imaginary, at 39i cm⁻¹, so in r²SCAN+U the crystal would distort, unless zero-point motion or heat holds it. The ions' response holds only at a minimum. Moving the atoms along the vibration at 39i cm⁻¹ would lower the space group to P-1. As calculated, the static permittivity would be 11.4 along b, and from 9.31 to 11.4 in the plane of a and c, with a mean of 10.7.", "The lowest optical vibration's kinetic energy is 100% F, and the highest one's 100% F.", "By site, the lowest vibration's kinetic energy is 68% F2 and 32% F1.", "Where the gap without exact exchange is narrow or closed, as it is here, HSE06's electronic permittivity can be far off.", "The structure's symmetry forbids piezoelectricity.", "For comparison, the crystal was relaxed again and calculated wholly in PBEsol, with a U of 2.8 eV on Cr. Its volume there is 0.3% smaller. That gives a mean electronic permittivity of 2.95 and a static one of 13.8, with the lowest vibration at 21i cm⁻¹. That relaxation, and any run in PBEsol with phonons or Berry phases, count in this record's times, but not in its values.", "The remaining notes are on the crystal's structure and ground state.", "The crystal's relaxation began in space group R-3m with 8 atoms in the primitive cell, and didn't keep that symmetry.", "The magnetic order is undecided, since the lowest states are too close to rank with confidence.", "The gap depends on the order: in r²SCAN+U and on the same k-points, another state, with opposed spins and no net moment, has a gap that is 0.14 eV wider."]}, "run_times": {"this_property": ["r²SCAN+U finite-difference Γ-point phonons with their ground state (8 atoms, 250 k-points, spin-polarised): 5.7 min on 16 vCPUs (AMD EPYC).", "r²SCAN+U single point with Berry-phase polarisation, 15 runs (8 atoms, 8×8×8 k-mesh, spin-polarised): 28 to 83 s each on 16 vCPUs (AMD EPYC), summing to 15 min.", "HSE06 single point (8 atoms, 80 k-points, spin-polarised): 93 s on 16 vCPUs (AMD EPYC).", "HSE06 DFPT permittivity and Born charges with their ground state (8 atoms, 80 k-points, spin-polarised): 6.9 min on 16 vCPUs (AMD EPYC).", "PBEsol+U single point, 5 runs (8 atoms, spin-polarised): from 7 s (96 k-points) to 15 s (384 k-points) on 4 vCPUs (AMD EPYC), summing to 48 s.", "PBEsol+U search for the lowest filling of the orbitals, 2 runs (8 atoms, 24 k-points, spin-polarised, light settings): 4 to 18 s each on 4 vCPUs (AMD EPYC).", "PBEsol+U relaxation, 2 runs (8 atoms, spin-polarised): 8 s (192 k-points, 8 steps) and 9 s (384 k-points, 2 steps) on 16 vCPUs (AMD EPYC).", "PBEsol+U single point with band energies (8 atoms, 384 k-points, bands at 352 k-points, spin-polarised): 15 s on 16 vCPUs (AMD EPYC).", "PBEsol+U single point with band energies (8 atoms, 384 k-points, bands at 5 k-points, spin-polarised): 14 s on 4 vCPUs (AMD EPYC).", "PBEsol+U DFPT Γ-point phonons, permittivity and Born charges with their ground state (8 atoms, 250 k-points, 360-point k-mesh for the field's response in a reduced basis, spin-polarised): 3.2 min on 16 vCPUs (AMD EPYC).", "Together these used 8.8 vCPU-hours."]}}